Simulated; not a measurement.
{"series": "Wet etching of B(OH)₂–OSi(OH)₃, with no further water molecules", "what_changes": "the etchant", "about": "These values are gathered from the members' own records, and the series may have further members that aren't given here. A pair of members is compared in the methods that have both. The methods disagree on it if two put it in opposite orders, each by more than any stated margin, and it's otherwise too close to tell if one is within that margin. Signs are counted likewise. A percentage is null where the mean size is within the margin. Agreement between methods doesn't show that they're right.", "quantities": [{"quantity": "the free-energy barrier at 25 °C, in kJ/mol, as the largest rise from the separate reactants, their complex or an intermediate", "methods_and_checks": ["Each cluster is a free molecule, whose name gives the bond that breaks after a dash, or as atoms 1 and 2 of its SMILES, and one step's rate isn't a film's etch rate. The functionals' values are def2-TZVPD single points by PySCF 2.15.1, in SMD water unless another continuum is named, on B3LYP-D4's structures, which a learned potential proposed, and with B3LYP-D4's vibrations. Any CCSD(T) is Psi4 1.11's DLPNO, with MP2's correction to the basis limit and ωB97M-V's solvation. The separate reactants are the cluster alone, and the etchant with its waters, each at 1 mol/L but for water, which is pure. Every method's barrier is along the path whose top is the lowest found by ωB97M-V, though it may start from a minimum beside that path, and every method's highest free energy is on that same path, which needn't be the lowest by the other methods. These calculations missed their check against measurements. ωB97M-V's barriers are 13 kJ/mol (17%) off on average for molecules in water, and order 49 of 53 clearly different pairs rightly, but its differences are about as far off as the measured ones are large. Against films' etch rates it's 27 kJ/mol (30%) off for Si, Ge and their compounds, and 44 (54%) too low for metals' oxides. It orders only 24 of 35 clear pairs of films rightly, and wrongly makes nitride faster than silica in dilute HF, and Ge slower than Si in H₂O₂.", {"for": ["OH⁻", "H₃O⁺ (hydrolysis)", "F⁻", "HF₂⁻"], "about": "The continuum alone hydrates a small ion too weakly, so with few waters the separate reactants lie too high, by tens of kJ/mol where there are none, and the levels above them are too low. The barrier can still be much higher, with so little water to carry a proton or hydrate the group that leaves."}, {"for": ["OH⁻", "H₃O⁺ (hydrolysis)"], "about": "Water's own path also runs in such a bath, so a barrier above water's doesn't mean that this etchant slows the step."}], "members": [{"member": "water", "note": "Direct.", "ωB97M-V": 140.3, "PBE0-D3(BJ)": 139.7, "r²SCAN-D4": 133.4, "LC-ωPBE-D3(BJ)": 144.2, "CCSD(T)": 149.3, "ωB97M-V in C-PCM": 151.7}, {"member": "OH⁻", "note": "Associative.", "ωB97M-V": 53.4, "PBE0-D3(BJ)": 56.4, "r²SCAN-D4": 52.7, "LC-ωPBE-D3(BJ)": 59.9, "CCSD(T)": 55.4, "ωB97M-V in C-PCM": 61.0}, {"member": "H₃O⁺ (hydrolysis)", "note": "Associative.", "ωB97M-V": 76.5, "PBE0-D3(BJ)": 87.2, "r²SCAN-D4": 83.5, "LC-ωPBE-D3(BJ)": 81.1, "CCSD(T)": 80.1, "ωB97M-V in C-PCM": 73.1}, {"member": "HF", "note": "Associative.", "ωB97M-V": 101.9, "PBE0-D3(BJ)": 97.7, "r²SCAN-D4": 91.3, "LC-ωPBE-D3(BJ)": 98.8, "CCSD(T)": 111.4, "ωB97M-V in C-PCM": 105.3}, {"member": "F⁻", "note": "Associative.", "ωB97M-V": 82.4, "PBE0-D3(BJ)": 85.1, "r²SCAN-D4": 80.3, "LC-ωPBE-D3(BJ)": 90.6, "CCSD(T)": 83.0, "ωB97M-V in C-PCM": 91.8}, {"member": "HF₂⁻", "note": "Associative.", "ωB97M-V": 55.5, "PBE0-D3(BJ)": 60.4, "r²SCAN-D4": 57.0, "LC-ωPBE-D3(BJ)": 59.5, "CCSD(T)": 59.4, "ωB97M-V in C-PCM": 56.3}, {"member": "H₃PO₄", "note": "Associative.", "ωB97M-V": 52.2, "PBE0-D3(BJ)": 51.8, "r²SCAN-D4": 50.0, "LC-ωPBE-D3(BJ)": 50.0, "CCSD(T)": 58.9, "ωB97M-V in C-PCM": 50.2}], "agreement": {"margin": 4.0, "all methods": {"on_each_member's_sign": {"agree": 7, "disagree": 0}, "on_each_pair's_order": {"agree": 17, "disagree": 1, "too_close_to_tell": 3}}, "PBE0-D3(BJ) against ωB97M-V": {"on_each_member's_sign": {"agree": 7, "disagree": 0}, "on_each_pair's_order": {"agree": 17, "disagree": 0, "too_close_to_tell": 4}, "mean_difference": 2.3, "mean_absolute_difference_as_percent_of_the_mean_size": 4.7, "mean_absolute_difference_in_changes_between_members_as_percent_of_their_mean_size": 15.2}, "r²SCAN-D4 against ωB97M-V": {"on_each_member's_sign": {"agree": 7, "disagree": 0}, "on_each_pair's_order": {"agree": 17, "disagree": 0, "too_close_to_tell": 4}, "mean_difference": -2.0, "mean_absolute_difference_as_percent_of_the_mean_size": 5.5, "mean_absolute_difference_in_changes_between_members_as_percent_of_their_mean_size": 18.3}, "LC-ωPBE-D3(BJ) against ωB97M-V": {"on_each_member's_sign": {"agree": 7, "disagree": 0}, "on_each_pair's_order": {"agree": 18, "disagree": 0, "too_close_to_tell": 3}, "mean_difference": 3.13, "mean_absolute_difference_as_percent_of_the_mean_size": 5.8, "mean_absolute_difference_in_changes_between_members_as_percent_of_their_mean_size": 13.4}, "CCSD(T) against ωB97M-V": {"on_each_member's_sign": {"agree": 7, "disagree": 0}, "on_each_pair's_order": {"agree": 17, "disagree": 0, "too_close_to_tell": 4}, "mean_difference": 5.04, "mean_absolute_difference_as_percent_of_the_mean_size": 6.3, "mean_absolute_difference_in_changes_between_members_as_percent_of_their_mean_size": 11.3}, "ωB97M-V in C-PCM against ωB97M-V": {"on_each_member's_sign": {"agree": 7, "disagree": 0}, "on_each_pair's_order": {"agree": 18, "disagree": 0, "too_close_to_tell": 3}, "mean_difference": 3.89, "mean_absolute_difference_as_percent_of_the_mean_size": 6.8, "mean_absolute_difference_in_changes_between_members_as_percent_of_their_mean_size": 19.1}}}, {"quantity": "the path's highest free energy above the separate reactants at 25 °C, in kJ/mol", "methods_and_checks": ["Each cluster is a free molecule, whose name gives the bond that breaks after a dash, or as atoms 1 and 2 of its SMILES, and one step's rate isn't a film's etch rate. The functionals' values are def2-TZVPD single points by PySCF 2.15.1, in SMD water unless another continuum is named, on B3LYP-D4's structures, which a learned potential proposed, and with B3LYP-D4's vibrations. Any CCSD(T) is Psi4 1.11's DLPNO, with MP2's correction to the basis limit and ωB97M-V's solvation. The separate reactants are the cluster alone, and the etchant with its waters, each at 1 mol/L but for water, which is pure. Every method's barrier is along the path whose top is the lowest found by ωB97M-V, though it may start from a minimum beside that path, and every method's highest free energy is on that same path, which needn't be the lowest by the other methods. These calculations missed their check against measurements. ωB97M-V's barriers are 13 kJ/mol (17%) off on average for molecules in water, and order 49 of 53 clearly different pairs rightly, but its differences are about as far off as the measured ones are large. Against films' etch rates it's 27 kJ/mol (30%) off for Si, Ge and their compounds, and 44 (54%) too low for metals' oxides. It orders only 24 of 35 clear pairs of films rightly, and wrongly makes nitride faster than silica in dilute HF, and Ge slower than Si in H₂O₂.", {"for": ["OH⁻", "H₃O⁺ (hydrolysis)", "F⁻", "HF₂⁻"], "about": "The continuum alone hydrates a small ion too weakly, so with few waters the separate reactants lie too high, by tens of kJ/mol where there are none, and the levels above them are too low. The barrier can still be much higher, with so little water to carry a proton or hydrate the group that leaves."}, {"for": ["OH⁻", "H₃O⁺ (hydrolysis)"], "about": "Water's own path also runs in such a bath, so a barrier above water's doesn't mean that this etchant slows the step."}], "members": [{"member": "water", "ωB97M-V": 140.3, "PBE0-D3(BJ)": 139.7, "r²SCAN-D4": 133.4, "LC-ωPBE-D3(BJ)": 144.2, "CCSD(T)": 149.3, "ωB97M-V in C-PCM": 151.7}, {"member": "OH⁻", "ωB97M-V": -21.0, "PBE0-D3(BJ)": -18.9, "r²SCAN-D4": -25.5, "LC-ωPBE-D3(BJ)": -15.3, "CCSD(T)": -18.2, "ωB97M-V in C-PCM": -35.1}, {"member": "H₃O⁺ (hydrolysis)", "ωB97M-V": 67.9, "PBE0-D3(BJ)": 68.4, "r²SCAN-D4": 67.6, "LC-ωPBE-D3(BJ)": 69.4, "CCSD(T)": 74.3, "ωB97M-V in C-PCM": 50.0}, {"member": "HF", "ωB97M-V": 101.9, "PBE0-D3(BJ)": 97.7, "r²SCAN-D4": 91.3, "LC-ωPBE-D3(BJ)": 98.8, "CCSD(T)": 111.4, "ωB97M-V in C-PCM": 105.3}, {"member": "F⁻", "ωB97M-V": 13.3, "PBE0-D3(BJ)": 17.2, "r²SCAN-D4": 5.3, "LC-ωPBE-D3(BJ)": 26.3, "CCSD(T)": 9.9, "ωB97M-V in C-PCM": 28.0}, {"member": "HF₂⁻", "ωB97M-V": 42.8, "PBE0-D3(BJ)": 47.8, "r²SCAN-D4": 37.3, "LC-ωPBE-D3(BJ)": 52.9, "CCSD(T)": 45.6, "ωB97M-V in C-PCM": 45.5}, {"member": "H₃PO₄", "ωB97M-V": 52.2, "PBE0-D3(BJ)": 50.0, "r²SCAN-D4": 48.6, "LC-ωPBE-D3(BJ)": 50.0, "CCSD(T)": 58.9, "ωB97M-V in C-PCM": 50.2}], "agreement": {"margin": 4.0, "all methods": {"on_each_member's_sign": {"agree": 7, "disagree": 0}, "on_each_pair's_order": {"agree": 19, "disagree": 0, "too_close_to_tell": 2}}, "PBE0-D3(BJ) against ωB97M-V": {"on_each_member's_sign": {"agree": 7, "disagree": 0}, "on_each_pair's_order": {"agree": 20, "disagree": 0, "too_close_to_tell": 1}, "mean_difference": 0.643, "mean_absolute_difference_as_percent_of_the_mean_size": 4.2, "mean_absolute_difference_in_changes_between_members_as_percent_of_their_mean_size": 6.2}, "r²SCAN-D4 against ωB97M-V": {"on_each_member's_sign": {"agree": 7, "disagree": 0}, "on_each_pair's_order": {"agree": 21, "disagree": 0}, "mean_difference": -5.63, "mean_absolute_difference_as_percent_of_the_mean_size": 9.0, "mean_absolute_difference_in_changes_between_members_as_percent_of_their_mean_size": 6.1}, "LC-ωPBE-D3(BJ) against ωB97M-V": {"on_each_member's_sign": {"agree": 7, "disagree": 0}, "on_each_pair's_order": {"agree": 20, "disagree": 0, "too_close_to_tell": 1}, "mean_difference": 4.13, "mean_absolute_difference_as_percent_of_the_mean_size": 9.0, "mean_absolute_difference_in_changes_between_members_as_percent_of_their_mean_size": 11.2}, "CCSD(T) against ωB97M-V": {"on_each_member's_sign": {"agree": 7, "disagree": 0}, "on_each_pair's_order": {"agree": 21, "disagree": 0}, "mean_difference": 4.83, "mean_absolute_difference_as_percent_of_the_mean_size": 9.2, "mean_absolute_difference_in_changes_between_members_as_percent_of_their_mean_size": 8.0}, "ωB97M-V in C-PCM against ωB97M-V": {"on_each_member's_sign": {"agree": 7, "disagree": 0}, "on_each_pair's_order": {"agree": 20, "disagree": 0, "too_close_to_tell": 1}, "mean_difference": -0.257, "mean_absolute_difference_as_percent_of_the_mean_size": 15.1, "mean_absolute_difference_in_changes_between_members_as_percent_of_their_mean_size": 22.5}}}, {"quantity": "the free energy of the whole reaction with the neutral reagent, between separate molecules with no explicit water at 25 °C, in kJ/mol", "methods_and_checks": ["Each cluster is a free molecule, whose name gives the bond that breaks after a dash, or as atoms 1 and 2 of its SMILES, and one step's rate isn't a film's etch rate. The functionals' values are def2-TZVPD single points by PySCF 2.15.1, in SMD water unless another continuum is named, on B3LYP-D4's structures, which a learned potential proposed, and with B3LYP-D4's vibrations. Any CCSD(T) is Psi4 1.11's DLPNO, with MP2's correction to the basis limit and ωB97M-V's solvation. The separate reactants are the cluster alone, and the etchant with its waters, each at 1 mol/L but for water, which is pure.", "Against eight measured equilibria, ωB97M-V's net reactions are 28 kJ/mol (109%) too favourable for the four in which HF replaces a borate's OH, and 6 (47%) off on average for the rest.", {"for": ["HF"], "about": "Against the NBS tables (Wagman et al., J. Phys. Chem. Ref. Data 11, Suppl. 2, 1982), ωB97M-V in SMD hydrates a lone HF 14 kJ/mol (43%) too weakly, and a water 4 kJ/mol (16%) too strongly, which by itself makes the side with HF too high."}], "members": [{"member": "water", "ωB97M-V": -10.5, "PBE0-D3(BJ)": -11.5, "r²SCAN-D4": -11.2, "LC-ωPBE-D3(BJ)": -10.7, "CCSD(T)": -9.6, "ωB97M-V in C-PCM": -9.5}, {"member": "HF", "ωB97M-V": -24.8, "PBE0-D3(BJ)": -24.6, "r²SCAN-D4": -27.4, "LC-ωPBE-D3(BJ)": -23.5, "CCSD(T)": -23.3, "ωB97M-V in C-PCM": -20.8}, {"member": "H₃PO₄", "ωB97M-V": 6.8, "PBE0-D3(BJ)": 7.2, "r²SCAN-D4": 7.4, "LC-ωPBE-D3(BJ)": 7.4, "CCSD(T)": 6.7, "ωB97M-V in C-PCM": 8.0}], "agreement": {"margin": 4.0, "all methods": {"on_each_member's_sign": {"agree": 3, "disagree": 0}, "on_each_pair's_order": {"agree": 3, "disagree": 0}}, "PBE0-D3(BJ) against ωB97M-V": {"on_each_member's_sign": {"agree": 3, "disagree": 0}, "on_each_pair's_order": {"agree": 3, "disagree": 0}, "mean_difference": -0.133, "mean_absolute_difference_as_percent_of_the_mean_size": 3.8, "mean_absolute_difference_in_changes_between_members_as_percent_of_their_mean_size": 4.4}, "r²SCAN-D4 against ωB97M-V": {"on_each_member's_sign": {"agree": 3, "disagree": 0}, "on_each_pair's_order": {"agree": 3, "disagree": 0}, "mean_difference": -0.9, "mean_absolute_difference_as_percent_of_the_mean_size": 9.3, "mean_absolute_difference_in_changes_between_members_as_percent_of_their_mean_size": 10.1}, "LC-ωPBE-D3(BJ) against ωB97M-V": {"on_each_member's_sign": {"agree": 3, "disagree": 0}, "on_each_pair's_order": {"agree": 3, "disagree": 0}, "mean_difference": 0.567, "mean_absolute_difference_as_percent_of_the_mean_size": 5.0, "mean_absolute_difference_in_changes_between_members_as_percent_of_their_mean_size": 4.7}, "CCSD(T) against ωB97M-V": {"on_each_member's_sign": {"agree": 3, "disagree": 0}, "on_each_pair's_order": {"agree": 3, "disagree": 0}, "mean_difference": 0.767, "mean_absolute_difference_as_percent_of_the_mean_size": 5.9, "mean_absolute_difference_in_changes_between_members_as_percent_of_their_mean_size": 5.1}, "ωB97M-V in C-PCM against ωB97M-V": {"on_each_member's_sign": {"agree": 3, "disagree": 0}, "on_each_pair's_order": {"agree": 3, "disagree": 0}, "mean_difference": 2.07, "mean_absolute_difference_as_percent_of_the_mean_size": 14.7, "mean_absolute_difference_in_changes_between_members_as_percent_of_their_mean_size": 9.5}}}]}